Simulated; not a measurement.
{"material": "amorphous DyGaO₃ on GaN", "family": "amorphous insulators on GaN and silicon carbide", "design": {"channel": "GaN", "host": "Dy", "guest": "Ga", "share": 0.5, "nitrogen": 0}, "what": "one periodic stack of amorphous DyGaO₃ and GaN(0001), with two interfaces", "formula": "Dy23Ga143H18N120O78", "method": "Quenched from the melt with the learned potential PET-MAD, and partly relaxed in r²SCAN (our DFT code) with the channel's inner planes held. The barriers use this stack's line-up, HSE06 edges for the channel, and dielectric-dependent PBE0 edges for the vibrating glass. The channel is two mirrored halves, whose backs are capped with hydrogen and face each other across a gap.", "check_against_measurements": {"summary": "Barriers for holes were compared with 18 photoemission values from three groups, mostly of simple oxides on GaN. A change of insulator within one group's values was 0.63 eV off, against 1.03 eV for predicting no change, but among the metal oxides alone it was hardly better than predicting no change. Barriers for electrons failed the same check (1.6 eV off, no better than no change), and oxynitrides, the interface's own dipole and the other properties are unchecked.", "properties": {"barrier for holes": {"bar": "missed, with an error in a change of 0.63 eV, where 0.5 was allowed and predicting no change gives 1.03", "least_change_taken_as_resolved": "0.65 eV"}}, "failed": {"barrier for electrons": "an error in a change of 1.63 eV, against a bar of 0.50 and 1.60 for predicting no change"}}, "known_limit": "Against 12 measured cases on GaN and SiC, ten of this method's conduction edges were within about 0.8 eV, as often high as low. MgO's was about 3 eV too low, and that of an oxide of Al and Ti 1.5 eV too high. So a change in the barrier for electrons between insulators was no better than predicting none. Where our DFT code holds a lanthanide's 4f shell in the core, it uses pslibrary's PAW files with an added f projector. That projector was set by agreement with VASP, so a repeat in VASP isn't wholly independent.", "caveats": ["The learned potential treated Dy as Y. DFT has Dy with its 4f shell in the core, so the edges leave out any 4f levels.", "By our own rule, a cell is partly crystallised if its cations' strongest Bragg peak is over half a perfect crystal's. Glassy ones have 0.15 to 0.4 of it, and some lie between.", "The hybrid's gaps of these glasses can miss those of real films by about 2 eV either way. Silica's is 9.9 eV against a measured 8.9 (Afanas'ev and Stesmans, 2000), and MgO's barriers on GaN are 2.3 eV for holes and 0.1 for electrons, against a measured 1.2 and 2.8 (Supardan and colleagues, 2019)."], "against_photoemission": "This very pair wasn't compared. In the check's Ga₂O₃ on GaN, the insulator's conduction edge over the channel's valence edge is 0.38 eV below one group's measured value, and the barrier for holes is within 0.1 eV of one group's measured value. This design may miss by another amount.", "quench_ps": 13.8, "partly_crystallised": false, "strongest_bragg_peak_of_the_cations": 0.171, "barriers_ev": {"electrons": 0.731, "holes": 1.435}, "r2scan_gap_at_one_k_point_ev": 2.272, "largest_force_left_ev_angstrom": 0.107, "structure_from_learned_potential": {"lattice_angstrom": [[9.567, 5.524, 0.0], [-9.567, 5.524, 0.0], [0.0, 0.0, 45.918]], "sites_fractional": [["Ga", 0.0043, 0.5074, 0.6116], ["Ga", 0.1744, 0.8388, 0.6102], ["Ga", 0.0049, 0.0026, 0.6098], ["Ga", 0.1694, 0.3346, 0.612], ["Ga", 0.338, 0.6702, 0.609], ["Ga", 0.336, 0.1693, 0.6119], ["Ga", 0.5001, 0.4984, 0.6119], ["Ga", 0.6713, 0.8344, 0.6096], ["Ga", 0.5059, 0.0035, 0.6104], ["Ga", 0.6696, 0.336, 0.6113], ["Ga", 0.8357, 0.6658, 0.6112], ["Ga", 0.8381, 0.1673, 0.6102], ["N", 0.1711, 0.6712, 0.5965], ["N", 0.3383, 0.0053, 0.597], ["N", 0.1699, 0.1697, 0.5969], ["N", 0.3356, 0.4998, 0.5971], ["N", 0.506, 0.8365, 0.5962], ["N", 0.5014, 0.3344, 0.5977], ["N", 0.668, 0.6633, 0.5973], ["N", 0.8373, 0.9998, 0.5963], ["N", 0.6723, 0.1711, 0.5967], ["N", 0.8367, 0.5019, 0.5972], ["N", 0.003, 0.833, 0.5972], ["N", 0.0051, 0.3396, 0.598], ["Ga", 0.1669, 0.6671, 0.5543], ["Ga", 0.3341, 0.0011, 0.5545], ["Ga", 0.1674, 0.1674, 0.5546], ["Ga", 0.3336, 0.4993, 0.5547], ["Ga", 0.5009, 0.834, 0.5541], ["Ga", 0.5, 0.3335, 0.5549], ["Ga", 0.6666, 0.6655, 0.5546], ["Ga", 0.8338, 0.9999, 0.5541], ["Ga", 0.6675, 0.1675, 0.5546], ["Ga", 0.8338, 0.5002, 0.5547], ["Ga", 0.0001, 0.8329, 0.5546], ["Ga", 0.0011, 0.3346, 0.5551], ["N", 0.0, 0.5, 0.5405], ["N", 0.1667, 0.8333, 0.5405], ["N", 0.0, 0.0, 0.5405], ["N", 0.1667, 0.3333, 0.5405], ["N", 0.3333, 0.6667, 0.5405], ["N", 0.3333, 0.1667, 0.5405], ["N", 0.5, 0.5, 0.5405], ["N", 0.6667, 0.8333, 0.5405], ["N", 0.5, 0.0, 0.5405], ["N", 0.6667, 0.3333, 0.5405], ["N", 0.8333, 0.6667, 0.5405], ["N", 0.8333, 0.1667, 0.5405], ["Ga", 0.0, 0.5, 0.4979], ["Ga", 0.1667, 0.8333, 0.4979], ["Ga", 0.0, 0.0, 0.4979], ["Ga", 0.1667, 0.3333, 0.4979], ["Ga", 0.3333, 0.6667, 0.4979], ["Ga", 0.3333, 0.1667, 0.4979], ["Ga", 0.5, 0.5, 0.4979], ["Ga", 0.6667, 0.8333, 0.4979], ["Ga", 0.5, 0.0, 0.4979], ["Ga", 0.6667, 0.3333, 0.4979], ["Ga", 0.8333, 0.6667, 0.4979], ["Ga", 0.8333, 0.1667, 0.4979], ["N", 0.1667, 0.6667, 0.484], ["N", 0.3333, 1.0, 0.484], ["N", 0.1667, 0.1667, 0.484], ["N", 0.3333, 0.5, 0.484], ["N", 0.5, 0.8333, 0.484], ["N", 0.5, 0.3333, 0.484], ["N", 0.6667, 0.6667, 0.484], ["N", 0.8333, 1.0, 0.484], ["N", 0.6667, 0.1667, 0.484], ["N", 0.8333, 0.5, 0.484], ["N", 0.0, 0.8333, 0.484], ["N", 1.0, 0.3333, 0.484], ["Ga", 0.1667, 0.6667, 0.4414], ["Ga", 0.3333, 1.0, 0.4414], ["Ga", 0.1667, 0.1667, 0.4414], ["Ga", 0.3333, 0.5, 0.4414], ["Ga", 0.5, 0.8333, 0.4414], ["Ga", 0.5, 0.3333, 0.4414], ["Ga", 0.6667, 0.6667, 0.4414], ["Ga", 0.8333, 1.0, 0.4414], ["Ga", 0.6667, 0.1667, 0.4414], ["Ga", 0.8333, 0.5, 0.4414], ["Ga", 0.0, 0.8333, 0.4414], ["Ga", 1.0, 0.3333, 0.4414], ["N", 0.0, 0.5, 0.4274], ["N", 0.1667, 0.8333, 0.4274], ["N", 0.0, 0.0, 0.4274], ["N", 0.1667, 0.3333, 0.4274], ["N", 0.3333, 0.6667, 0.4274], ["N", 0.3333, 0.1667, 0.4274], ["N", 0.5, 0.5, 0.4274], ["N", 0.6667, 0.8333, 0.4274], ["N", 0.5, 0.0, 0.4274], ["N", 0.6667, 0.3333, 0.4274], ["N", 0.8333, 0.6667, 0.4274], ["N", 0.8333, 0.1667, 0.4274], ["Ga", 0.0, 0.5, 0.3848], ["Ga", 0.1667, 0.8333, 0.3848], ["Ga", 0.0, 0.0, 0.3848], ["Ga", 0.1667, 0.3333, 0.3848], ["Ga", 0.3333, 0.6667, 0.3848], ["Ga", 0.3333, 0.1667, 0.3848], ["Ga", 0.5, 0.5, 0.3848], ["Ga", 0.6667, 0.8333, 0.3848], ["Ga", 0.5, 0.0, 0.3848], ["Ga", 0.6667, 0.3333, 0.3848], ["Ga", 0.8333, 0.6667, 0.3848], ["Ga", 0.8333, 0.1667, 0.3848], ["N", 0.1667, 0.6667, 0.3709], ["N", 0.3333, 1.0, 0.3709], ["N", 0.1667, 0.1667, 0.3709], ["N", 0.3333, 0.5, 0.3709], ["N", 0.5, 0.8333, 0.3709], ["N", 0.5, 0.3333, 0.3709], ["N", 0.6667, 0.6667, 0.3709], ["N", 0.8333, 1.0, 0.3709], ["N", 0.6667, 0.1667, 0.3709], ["N", 0.8333, 0.5, 0.3709], ["N", 0.0, 0.8333, 0.3709], ["N", 1.0, 0.3333, 0.3709], ["H", 0.3333, 1.0, 0.3486], ["H", 0.1667, 0.1667, 0.3486], ["H", 0.3333, 0.5, 0.3486], ["H", 0.5, 0.8333, 0.3486], ["H", 0.6667, 0.6667, 0.3486], ["H", 0.6667, 0.1667, 0.3486], ["H", 0.8333, 0.5, 0.3486], ["H", 0.0, 0.8333, 0.3486], ["H", 1.0, 0.3333, 0.3486], ["Ga", 0.0005, 0.4983, 0.9987], ["Ga", 0.1634, 0.8323, 0.0007], ["Ga", 0.9954, 0.996, 0.0007], ["Ga", 0.1688, 0.3315, 0.9968], ["Ga", 0.3308, 0.6693, 0.9994], ["Ga", 0.3355, 0.1667, 0.0009], ["Ga", 0.498, 0.5028, 1.0], ["Ga", 0.6642, 0.8326, 0.0017], ["Ga", 0.5013, 0.9994, 0.0011], ["Ga", 0.6659, 0.3391, 0.0004], ["Ga", 0.83, 0.6657, 0.9989], ["Ga", 0.8375, 0.1687, 0.0005], ["N", 0.1636, 0.6656, 0.0141], ["N", 0.3325, 0.9988, 0.014], ["N", 0.1654, 0.1642, 0.0132], ["N", 0.33, 0.5, 0.013], ["N", 0.4987, 0.8331, 0.0151], ["N", 0.4989, 0.3362, 0.0143], ["N", 0.6651, 0.6658, 0.0142], ["N", 0.8318, 0.0006, 0.0145], ["N", 0.6695, 0.1711, 0.0133], ["N", 0.8347, 0.5, 0.0137], ["N", 0.997, 0.8321, 0.0144], ["N", 0.0039, 0.3342, 0.013], ["Ga", 0.1663, 0.6662, 0.0563], ["Ga", 0.333, 0.9996, 0.0566], ["Ga", 0.1664, 0.1669, 0.056], ["Ga", 0.3325, 0.4998, 0.0558], ["Ga", 0.4995, 0.8329, 0.0569], ["Ga", 0.5001, 0.3341, 0.0567], ["Ga", 0.6668, 0.6661, 0.0565], ["Ga", 0.8333, 0.0002, 0.0569], ["Ga", 0.6674, 0.1676, 0.0563], ["Ga", 0.8342, 0.5003, 0.0561], ["Ga", 0.9994, 0.8329, 0.0565], ["Ga", 0.0014, 0.3342, 0.0559], ["N", 0.0, 0.5, 0.0705], ["N", 0.1667, 0.8333, 0.0705], ["N", 0.0, 0.0, 0.0705], ["N", 0.1667, 0.3333, 0.0705], ["N", 0.3333, 0.6667, 0.0705], ["N", 0.3333, 0.1667, 0.0705], ["N", 0.5, 0.5, 0.0705], ["N", 0.6667, 0.8333, 0.0705], ["N", 0.5, 0.0, 0.0705], ["N", 0.6667, 0.3333, 0.0705], ["N", 0.8333, 0.6667, 0.0705], ["N", 0.8333, 0.1667, 0.0705], ["Ga", 0.0, 0.5, 0.1131], ["Ga", 0.1667, 0.8333, 0.1131], ["Ga", 0.0, 0.0, 0.1131], ["Ga", 0.1667, 0.3333, 0.1131], ["Ga", 0.3333, 0.6667, 0.1131], ["Ga", 0.3333, 0.1667, 0.1131], ["Ga", 0.5, 0.5, 0.1131], ["Ga", 0.6667, 0.8333, 0.1131], ["Ga", 0.5, 0.0, 0.1131], ["Ga", 0.6667, 0.3333, 0.1131], ["Ga", 0.8333, 0.6667, 0.1131], ["Ga", 0.8333, 0.1667, 0.1131], ["N", 0.1667, 0.6667, 0.1271], ["N", 0.3333, 1.0, 0.1271], ["N", 0.1667, 0.1667, 0.1271], ["N", 0.3333, 0.5, 0.1271], ["N", 0.5, 0.8333, 0.1271], ["N", 0.5, 0.3333, 0.1271], ["N", 0.6667, 0.6667, 0.1271], ["N", 0.8333, 1.0, 0.1271], ["N", 0.6667, 0.1667, 0.1271], ["N", 0.8333, 0.5, 0.1271], ["N", 0.0, 0.8333, 0.1271], ["N", 1.0, 0.3333, 0.1271], ["Ga", 0.1667, 0.6667, 0.1697], ["Ga", 0.3333, 1.0, 0.1697], ["Ga", 0.1667, 0.1667, 0.1697], ["Ga", 0.3333, 0.5, 0.1697], ["Ga", 0.5, 0.8333, 0.1697], ["Ga", 0.5, 0.3333, 0.1697], ["Ga", 0.6667, 0.6667, 0.1697], ["Ga", 0.8333, 1.0, 0.1697], ["Ga", 0.6667, 0.1667, 0.1697], ["Ga", 0.8333, 0.5, 0.1697], ["Ga", 0.0, 0.8333, 0.1697], ["Ga", 1.0, 0.3333, 0.1697], ["N", 0.0, 0.5, 0.1836], ["N", 0.1667, 0.8333, 0.1836], ["N", 0.0, 0.0, 0.1836], ["N", 0.1667, 0.3333, 0.1836], ["N", 0.3333, 0.6667, 0.1836], ["N", 0.3333, 0.1667, 0.1836], ["N", 0.5, 0.5, 0.1836], ["N", 0.6667, 0.8333, 0.1836], ["N", 0.5, 0.0, 0.1836], ["N", 0.6667, 0.3333, 0.1836], ["N", 0.8333, 0.6667, 0.1836], ["N", 0.8333, 0.1667, 0.1836], ["Ga", 0.0, 0.5, 0.2262], ["Ga", 0.1667, 0.8333, 0.2262], ["Ga", 0.0, 0.0, 0.2262], ["Ga", 0.1667, 0.3333, 0.2262], ["Ga", 0.3333, 0.6667, 0.2262], ["Ga", 0.3333, 0.1667, 0.2262], ["Ga", 0.5, 0.5, 0.2262], ["Ga", 0.6667, 0.8333, 0.2262], ["Ga", 0.5, 0.0, 0.2262], ["Ga", 0.6667, 0.3333, 0.2262], ["Ga", 0.8333, 0.6667, 0.2262], ["Ga", 0.8333, 0.1667, 0.2262], ["N", 0.1667, 0.6667, 0.2402], ["N", 0.3333, 1.0, 0.2402], ["N", 0.1667, 0.1667, 0.2402], ["N", 0.3333, 0.5, 0.2402], ["N", 0.5, 0.8333, 0.2402], ["N", 0.5, 0.3333, 0.2402], ["N", 0.6667, 0.6667, 0.2402], ["N", 0.8333, 1.0, 0.2402], ["N", 0.6667, 0.1667, 0.2402], ["N", 0.8333, 0.5, 0.2402], ["N", 0.0, 0.8333, 0.2402], ["N", 1.0, 0.3333, 0.2402], ["H", 0.3333, 1.0, 0.2624], ["H", 0.1667, 0.1667, 0.2624], ["H", 0.3333, 0.5, 0.2624], ["H", 0.5, 0.8333, 0.2624], ["H", 0.6667, 0.6667, 0.2624], ["H", 0.6667, 0.1667, 0.2624], ["H", 0.8333, 0.5, 0.2624], ["H", 0.0, 0.8333, 0.2624], ["H", 1.0, 0.3333, 0.2624], ["Dy", 0.7245, 0.1343, 0.8715], ["O", 0.3514, 0.6738, 0.6487], ["O", 0.318, 0.2525, 0.8492], ["O", 0.5936, 0.8959, 0.8557], ["O", 0.011, 0.8327, 0.6922], ["Ga", 0.809, 0.1149, 0.7552], ["O", 0.3612, 0.6834, 0.7524], ["Ga", 0.5987, 0.6764, 0.8012], ["O", 0.235, 0.3876, 0.7074], ["O", 0.1884, 0.8548, 0.6514], ["Ga", 0.5152, 0.6723, 0.6668], ["Dy", 0.4415, 0.5459, 0.7311], ["O", 0.7599, 0.6296, 0.8625], ["O", 0.1396, 0.5292, 0.8051], ["Ga", 0.5037, 0.8557, 0.7627], ["O", 0.5303, 0.6516, 0.8843], ["Dy", 0.9957, 0.0175, 0.7879], ["O", 0.0264, 0.5487, 0.6517], ["O", 0.6737, 0.9286, 0.7429], ["O", 0.8946, 0.8332, 0.7519], ["O", 0.2974, 0.9964, 0.7051], ["O", 0.1656, 0.3109, 0.9569], ["O", 0.159, 0.6864, 0.704], ["O", 0.494, 0.5031, 0.9589], ["O", 0.0403, 0.8697, 0.8085], ["O", 0.4865, 0.5093, 0.8188], ["O", 0.3195, 0.1711, 0.6524], ["Dy", 0.7502, 0.3517, 0.8088], ["Ga", 0.8199, 0.9912, 0.9446], ["Dy", 0.3396, 0.8852, 0.9331], ["Ga", 0.1826, 0.2334, 0.7357], ["O", 0.458, 0.9922, 0.7679], ["O", 0.1294, 0.3986, 0.8741], ["Dy", 0.1881, 0.783, 0.8145], ["Ga", 0.7552, 0.8312, 0.7272], ["O", 0.0034, 0.5016, 0.9577], ["Dy", 0.4907, 0.1602, 0.7324], ["O", 0.8353, 0.6572, 0.9597], ["O", 0.1155, 0.2437, 0.8067], ["Ga", 0.1284, 0.3924, 0.7816], ["O", 0.5459, 0.8134, 0.799], ["Dy", 0.6942, 0.1859, 0.6746], ["O", 0.5563, 0.0386, 0.708], ["Ga", 0.1178, 0.5019, 0.8449], ["O", 0.7822, 0.2643, 0.7616], ["Dy", 0.8503, 0.4955, 0.8772], ["O", 0.2313, 0.9738, 0.9012], ["O", 0.4567, 0.3568, 0.7076], ["Ga", 0.1815, 0.0086, 0.6731], ["Dy", 0.6744, 0.1854, 0.9381], ["O", 0.0276, 0.7027, 0.8507], ["Ga", 0.8857, 0.7251, 0.8287], ["O", 0.6831, 0.3183, 0.7111], ["Dy", 0.118, 0.8936, 0.7354], ["Ga", 0.4308, 0.7443, 0.8694], ["O", 0.1561, 0.7689, 0.7658], ["Ga", 0.4917, 0.3475, 0.9443], ["O", 0.9144, 0.4093, 0.8423], ["O", 0.9274, 0.3276, 0.698], ["O", 0.4881, 0.4952, 0.6542], ["O", 0.9745, 0.989, 0.9598], ["Dy", 0.3481, 0.2969, 0.8017], ["Ga", 0.8553, 0.8387, 0.6687], ["O", 0.9871, 0.1564, 0.7424], ["O", 0.82, 0.5797, 0.7991], ["Ga", 0.3194, 0.3133, 0.6769], ["Dy", 0.1738, 0.5135, 0.6803], ["O", 0.1661, 0.1401, 0.6986], ["Dy", 0.7626, 0.8458, 0.8729], ["O", 0.1745, 0.3345, 0.6529], ["O", 0.822, 0.0506, 0.7905], ["O", 0.5188, 0.2512, 0.7883], ["O", 0.8453, 0.164, 0.9589], ["O", 0.2724, 0.6871, 0.8482], ["Dy", 0.0474, 0.3572, 0.9243], ["O", 0.6525, 0.1208, 0.8215], ["O", 0.1501, 0.8237, 0.9601], ["Ga", 0.8065, 0.6375, 0.762], ["O", 0.3856, 0.7611, 0.9062], ["Dy", 0.6697, 0.4802, 0.6867], ["O", 0.454, 0.3208, 0.9051], ["O", 0.8472, 0.6711, 0.6531], ["O", 0.7638, 0.8023, 0.8205], ["O", 0.5107, 0.009, 0.9614], ["Ga", 0.0341, 0.7007, 0.671], ["Dy", 0.5255, 0.4667, 0.8646], ["Ga", 0.9892, 0.6591, 0.9471], ["O", 0.8561, 0.0647, 0.8489], ["O", 0.4188, 0.68, 0.6985], ["O", 0.9904, 0.9296, 0.8716], ["O", 0.6795, 0.8059, 0.6496], ["Dy", 0.1601, 0.1145, 0.9348], ["O", 0.0529, 0.177, 0.9063], ["Dy", 0.0842, 0.184, 0.8599], ["O", 0.2836, 0.3875, 0.7636], ["Ga", 0.6969, 0.9684, 0.82], ["O", 0.7458, 0.9741, 0.9084], ["O", 0.011, 0.995, 0.6502], ["Ga", 0.1803, 0.6448, 0.7447], ["Ga", 0.87, 0.3933, 0.7303], ["O", 0.3429, 0.6952, 0.9602], ["O", 0.5169, 0.0089, 0.6496], ["O", 0.6334, 0.3306, 0.8552], ["Dy", 0.9849, 0.1668, 0.6842], ["O", 0.6722, 0.3474, 0.651], ["O", 0.6286, 0.6302, 0.7634], ["Ga", 0.4846, 0.0792, 0.8035], ["O", 0.5394, 0.084, 0.9], ["O", 0.8448, 0.1542, 0.6494], ["Dy", 0.498, 0.6841, 0.9345], ["O", 0.3499, 0.1793, 0.9604], ["Ga", 0.0705, 0.8285, 0.8833], ["Dy", 0.3875, 0.8721, 0.6838], ["O", 0.6584, 0.6693, 0.7041], ["O", 0.8424, 0.9508, 0.697], ["O", 0.67, 0.8371, 0.9615], ["O", 0.203, 0.1032, 0.76], ["O", 0.859, 0.5621, 0.7323], ["O", 0.0024, 0.6707, 0.9071], ["O", 0.3482, 0.9956, 0.8305], ["Dy", 0.4086, 0.1343, 0.8729], ["O", 0.0615, 0.4567, 0.7491], ["O", 0.645, 0.3411, 0.9595], ["O", 0.8375, 0.3119, 0.9037]]}, "structure_after_r2scan": {"lattice_angstrom": [[9.567, 5.524, 0.0], [-9.567, 5.524, 0.0], [0.0, 0.0, 45.918]], "sites_fractional": [["Ga", 0.0022, 0.505, 0.6118], ["Ga", 0.1722, 0.8366, 0.6106], ["Ga", 0.0031, 0.0007, 0.61], ["Ga", 0.1682, 0.3325, 0.6119], ["Ga", 0.3367, 0.6688, 0.609], ["Ga", 0.334, 0.1671, 0.6122], ["Ga", 0.4986, 0.4975, 0.6121], ["Ga", 0.6695, 0.8328, 0.6099], ["Ga", 0.5035, 0.001, 0.6107], ["Ga", 0.6675, 0.3344, 0.6115], ["Ga", 0.8336, 0.6638, 0.6114], ["Ga", 0.8361, 0.1655, 0.6106], ["N", 0.1693, 0.6695, 0.5967], ["N", 0.3362, 0.0032, 0.5972], ["N", 0.1684, 0.1677, 0.5971], ["N", 0.3342, 0.4985, 0.5972], ["N", 0.5048, 0.8352, 0.5963], ["N", 0.4993, 0.3328, 0.5979], ["N", 0.6668, 0.6623, 0.5973], ["N", 0.8358, 0.9984, 0.5965], ["N", 0.6701, 0.1691, 0.597], ["N", 0.8351, 0.5003, 0.5973], ["N", 0.0014, 0.8312, 0.5974], ["N", 0.0037, 0.3377, 0.5982], ["Ga", 0.1666, 0.667, 0.5544], ["Ga", 0.3338, 0.0008, 0.5547], ["Ga", 0.1672, 0.1672, 0.5547], ["Ga", 0.3335, 0.4992, 0.5547], ["Ga", 0.5009, 0.8341, 0.5542], ["Ga", 0.4997, 0.3332, 0.555], ["Ga", 0.6665, 0.6655, 0.5547], ["Ga", 0.8336, 0.9998, 0.5543], ["Ga", 0.6671, 0.1672, 0.5548], ["Ga", 0.8336, 0.5, 0.5548], ["Ga", 1.0, 0.8327, 0.5547], ["Ga", 0.0009, 0.3344, 0.5552], ["N", 0.0, 0.5, 0.5405], ["N", 0.1667, 0.8333, 0.5405], ["N", 0.0, 0.0, 0.5405], ["N", 0.1667, 0.3333, 0.5405], ["N", 0.3333, 0.6667, 0.5405], ["N", 0.3333, 0.1667, 0.5405], ["N", 0.5, 0.5, 0.5405], ["N", 0.6667, 0.8333, 0.5405], ["N", 0.5, 0.0, 0.5405], ["N", 0.6667, 0.3333, 0.5405], ["N", 0.8333, 0.6667, 0.5405], ["N", 0.8333, 0.1667, 0.5405], ["Ga", 0.0, 0.5, 0.4979], ["Ga", 0.1667, 0.8333, 0.4979], ["Ga", 0.0, 0.0, 0.4979], ["Ga", 0.1667, 0.3333, 0.4979], ["Ga", 0.3333, 0.6667, 0.4979], ["Ga", 0.3333, 0.1667, 0.4979], ["Ga", 0.5, 0.5, 0.4979], ["Ga", 0.6667, 0.8333, 0.4979], ["Ga", 0.5, 0.0, 0.4979], ["Ga", 0.6667, 0.3333, 0.4979], ["Ga", 0.8333, 0.6667, 0.4979], ["Ga", 0.8333, 0.1667, 0.4979], ["N", 0.1667, 0.6667, 0.484], ["N", 0.3333, 1.0, 0.484], ["N", 0.1667, 0.1667, 0.484], ["N", 0.3333, 0.5, 0.484], ["N", 0.5, 0.8333, 0.484], ["N", 0.5, 0.3333, 0.484], ["N", 0.6667, 0.6667, 0.484], ["N", 0.8333, 1.0, 0.484], ["N", 0.6667, 0.1667, 0.484], ["N", 0.8333, 0.5, 0.484], ["N", 0.0, 0.8333, 0.484], ["N", 1.0, 0.3333, 0.484], ["Ga", 0.1667, 0.6667, 0.4414], ["Ga", 0.3333, 1.0, 0.4414], ["Ga", 0.1667, 0.1667, 0.4414], ["Ga", 0.3333, 0.5, 0.4414], ["Ga", 0.5, 0.8333, 0.4414], ["Ga", 0.5, 0.3333, 0.4414], ["Ga", 0.6667, 0.6667, 0.4414], ["Ga", 0.8333, 1.0, 0.4414], ["Ga", 0.6667, 0.1667, 0.4414], ["Ga", 0.8333, 0.5, 0.4414], ["Ga", 0.0, 0.8333, 0.4414], ["Ga", 1.0, 0.3333, 0.4414], ["N", 0.0, 0.5, 0.4274], ["N", 0.1667, 0.8333, 0.4274], ["N", 0.0, 0.0, 0.4274], ["N", 0.1667, 0.3333, 0.4274], ["N", 0.3333, 0.6667, 0.4274], ["N", 0.3333, 0.1667, 0.4274], ["N", 0.5, 0.5, 0.4274], ["N", 0.6667, 0.8333, 0.4274], ["N", 0.5, 0.0, 0.4274], ["N", 0.6667, 0.3333, 0.4274], ["N", 0.8333, 0.6667, 0.4274], ["N", 0.8333, 0.1667, 0.4274], ["Ga", 0.0, 0.5, 0.3848], ["Ga", 0.1667, 0.8333, 0.3848], ["Ga", 0.0, 0.0, 0.3848], ["Ga", 0.1667, 0.3333, 0.3848], ["Ga", 0.3333, 0.6667, 0.3848], ["Ga", 0.3333, 0.1667, 0.3848], ["Ga", 0.5, 0.5, 0.3848], ["Ga", 0.6667, 0.8333, 0.3848], ["Ga", 0.5, 0.0, 0.3848], ["Ga", 0.6667, 0.3333, 0.3848], ["Ga", 0.8333, 0.6667, 0.3848], ["Ga", 0.8333, 0.1667, 0.3848], ["N", 0.1667, 0.6667, 0.3709], ["N", 0.3333, 1.0, 0.3709], ["N", 0.1667, 0.1667, 0.3709], ["N", 0.3333, 0.5, 0.3709], ["N", 0.5, 0.8333, 0.3709], ["N", 0.5, 0.3333, 0.3709], ["N", 0.6667, 0.6667, 0.3709], ["N", 0.8333, 1.0, 0.3709], ["N", 0.6667, 0.1667, 0.3709], ["N", 0.8333, 0.5, 0.3709], ["N", 0.0, 0.8333, 0.3709], ["N", 1.0, 0.3333, 0.3709], ["H", 0.3333, 1.0, 0.3486], ["H", 0.1667, 0.1667, 0.3486], ["H", 0.3333, 0.5, 0.3486], ["H", 0.5, 0.8333, 0.3486], ["H", 0.6667, 0.6667, 0.3486], ["H", 0.6667, 0.1667, 0.3486], ["H", 0.8333, 0.5, 0.3486], ["H", 0.0, 0.8333, 0.3486], ["H", 1.0, 0.3333, 0.3486], ["Ga", 0.9996, 0.4976, 0.9988], ["Ga", 0.1622, 0.8314, 0.0007], ["Ga", 0.994, 0.9955, 0.0007], ["Ga", 0.1674, 0.3307, 0.9966], ["Ga", 0.3302, 0.6693, 0.9996], ["Ga", 0.3337, 0.1659, 0.0011], ["Ga", 0.4968, 0.5022, 0.9999], ["Ga", 0.6634, 0.8324, 0.0017], ["Ga", 0.4995, 0.9986, 0.0011], ["Ga", 0.6645, 0.339, 0.0003], ["Ga", 0.8294, 0.6655, 0.999], ["Ga", 0.8358, 0.168, 0.0003], ["N", 0.1627, 0.6651, 0.0141], ["N", 0.3312, 0.9982, 0.0141], ["N", 0.164, 0.1638, 0.0132], ["N", 0.329, 0.4993, 0.0129], ["N", 0.4985, 0.8332, 0.0151], ["N", 0.4978, 0.3359, 0.0143], ["N", 0.6643, 0.6655, 0.0141], ["N", 0.831, 0.0006, 0.0144], ["N", 0.6684, 0.1709, 0.0131], ["N", 0.8336, 0.4996, 0.0137], ["N", 0.9963, 0.8321, 0.0143], ["N", 0.0027, 0.3332, 0.0128], ["Ga", 0.1661, 0.6662, 0.0563], ["Ga", 0.3327, 0.9995, 0.0566], ["Ga", 0.1661, 0.1669, 0.056], ["Ga", 0.3322, 0.4996, 0.0557], ["Ga", 0.4995, 0.8329, 0.0569], ["Ga", 0.4999, 0.3341, 0.0567], ["Ga", 0.6666, 0.6661, 0.0565], ["Ga", 0.8331, 0.0002, 0.0568], ["Ga", 0.6673, 0.1676, 0.0562], ["Ga", 0.834, 0.5003, 0.0561], ["Ga", 0.9994, 0.833, 0.0565], ["Ga", 0.0013, 0.334, 0.0558], ["N", 0.0, 0.5, 0.0705], ["N", 0.1667, 0.8333, 0.0705], ["N", 0.0, 0.0, 0.0705], ["N", 0.1667, 0.3333, 0.0705], ["N", 0.3333, 0.6667, 0.0705], ["N", 0.3333, 0.1667, 0.0705], ["N", 0.5, 0.5, 0.0705], ["N", 0.6667, 0.8333, 0.0705], ["N", 0.5, 0.0, 0.0705], ["N", 0.6667, 0.3333, 0.0705], ["N", 0.8333, 0.6667, 0.0705], ["N", 0.8333, 0.1667, 0.0705], ["Ga", 0.0, 0.5, 0.1131], ["Ga", 0.1667, 0.8333, 0.1131], ["Ga", 0.0, 0.0, 0.1131], ["Ga", 0.1667, 0.3333, 0.1131], ["Ga", 0.3333, 0.6667, 0.1131], ["Ga", 0.3333, 0.1667, 0.1131], ["Ga", 0.5, 0.5, 0.1131], ["Ga", 0.6667, 0.8333, 0.1131], ["Ga", 0.5, 0.0, 0.1131], ["Ga", 0.6667, 0.3333, 0.1131], ["Ga", 0.8333, 0.6667, 0.1131], ["Ga", 0.8333, 0.1667, 0.1131], ["N", 0.1667, 0.6667, 0.1271], ["N", 0.3333, 1.0, 0.1271], ["N", 0.1667, 0.1667, 0.1271], ["N", 0.3333, 0.5, 0.1271], ["N", 0.5, 0.8333, 0.1271], ["N", 0.5, 0.3333, 0.1271], ["N", 0.6667, 0.6667, 0.1271], ["N", 0.8333, 1.0, 0.1271], ["N", 0.6667, 0.1667, 0.1271], ["N", 0.8333, 0.5, 0.1271], ["N", 0.0, 0.8333, 0.1271], ["N", 1.0, 0.3333, 0.1271], ["Ga", 0.1667, 0.6667, 0.1697], ["Ga", 0.3333, 1.0, 0.1697], ["Ga", 0.1667, 0.1667, 0.1697], ["Ga", 0.3333, 0.5, 0.1697], ["Ga", 0.5, 0.8333, 0.1697], ["Ga", 0.5, 0.3333, 0.1697], ["Ga", 0.6667, 0.6667, 0.1697], ["Ga", 0.8333, 1.0, 0.1697], ["Ga", 0.6667, 0.1667, 0.1697], ["Ga", 0.8333, 0.5, 0.1697], ["Ga", 0.0, 0.8333, 0.1697], ["Ga", 1.0, 0.3333, 0.1697], ["N", 0.0, 0.5, 0.1836], ["N", 0.1667, 0.8333, 0.1836], ["N", 0.0, 0.0, 0.1836], ["N", 0.1667, 0.3333, 0.1836], ["N", 0.3333, 0.6667, 0.1836], ["N", 0.3333, 0.1667, 0.1836], ["N", 0.5, 0.5, 0.1836], ["N", 0.6667, 0.8333, 0.1836], ["N", 0.5, 0.0, 0.1836], ["N", 0.6667, 0.3333, 0.1836], ["N", 0.8333, 0.6667, 0.1836], ["N", 0.8333, 0.1667, 0.1836], ["Ga", 0.0, 0.5, 0.2262], ["Ga", 0.1667, 0.8333, 0.2262], ["Ga", 0.0, 0.0, 0.2262], ["Ga", 0.1667, 0.3333, 0.2262], ["Ga", 0.3333, 0.6667, 0.2262], ["Ga", 0.3333, 0.1667, 0.2262], ["Ga", 0.5, 0.5, 0.2262], ["Ga", 0.6667, 0.8333, 0.2262], ["Ga", 0.5, 0.0, 0.2262], ["Ga", 0.6667, 0.3333, 0.2262], ["Ga", 0.8333, 0.6667, 0.2262], ["Ga", 0.8333, 0.1667, 0.2262], ["N", 0.1667, 0.6667, 0.2402], ["N", 0.3333, 1.0, 0.2402], ["N", 0.1667, 0.1667, 0.2402], ["N", 0.3333, 0.5, 0.2402], ["N", 0.5, 0.8333, 0.2402], ["N", 0.5, 0.3333, 0.2402], ["N", 0.6667, 0.6667, 0.2402], ["N", 0.8333, 1.0, 0.2402], ["N", 0.6667, 0.1667, 0.2402], ["N", 0.8333, 0.5, 0.2402], ["N", 0.0, 0.8333, 0.2402], ["N", 1.0, 0.3333, 0.2402], ["H", 0.3333, 1.0, 0.2624], ["H", 0.1667, 0.1667, 0.2624], ["H", 0.3333, 0.5, 0.2624], ["H", 0.5, 0.8333, 0.2624], ["H", 0.6667, 0.6667, 0.2624], ["H", 0.6667, 0.1667, 0.2624], ["H", 0.8333, 0.5, 0.2624], ["H", 0.0, 0.8333, 0.2624], ["H", 1.0, 0.3333, 0.2624], ["Dy", 0.7151, 0.1228, 0.872], ["O", 0.3504, 0.6724, 0.6487], ["O", 0.3053, 0.2415, 0.8498], ["O", 0.5822, 0.8843, 0.856], ["O", 0.0046, 0.8264, 0.6929], ["Ga", 0.7926, 0.103, 0.7551], ["O", 0.3439, 0.6687, 0.7523], ["Ga", 0.5839, 0.6628, 0.8013], ["O", 0.214, 0.3782, 0.7086], ["O", 0.1829, 0.8486, 0.652], ["Ga", 0.5171, 0.6695, 0.668], ["Dy", 0.4273, 0.5343, 0.7314], ["O", 0.7482, 0.6205, 0.8626], ["O", 0.1353, 0.5198, 0.8057], ["Ga", 0.4877, 0.8401, 0.7628], ["O", 0.5206, 0.6426, 0.8847], ["Dy", 0.9801, 0.0078, 0.7882], ["O", 0.0223, 0.5421, 0.6521], ["O", 0.659, 0.914, 0.7433], ["O", 0.88, 0.8217, 0.7521], ["O", 0.2883, 0.9878, 0.7062], ["O", 0.1609, 0.3069, 0.9567], ["O", 0.1479, 0.6751, 0.7043], ["O", 0.4905, 0.5015, 0.9588], ["O", 0.0272, 0.8591, 0.8085], ["O", 0.4716, 0.4972, 0.8195], ["O", 0.3134, 0.1644, 0.6528], ["Dy", 0.7342, 0.3396, 0.8094], ["Ga", 0.8173, 0.9899, 0.9439], ["Dy", 0.3356, 0.8827, 0.9327], ["Ga", 0.1677, 0.2227, 0.7362], ["O", 0.4437, 0.9777, 0.7685], ["O", 0.1173, 0.3868, 0.8746], ["Dy", 0.1745, 0.7708, 0.8146], ["Ga", 0.746, 0.8252, 0.7266], ["O", 0.0002, 0.4982, 0.9579], ["Dy", 0.4803, 0.147, 0.7335], ["O", 0.8341, 0.6571, 0.9598], ["O", 0.1015, 0.2313, 0.8076], ["Ga", 0.115, 0.3801, 0.7821], ["O", 0.5308, 0.7994, 0.7992], ["Dy", 0.6848, 0.1796, 0.675], ["O", 0.547, 0.0283, 0.7088], ["Ga", 0.1071, 0.4899, 0.8451], ["O", 0.7571, 0.2473, 0.7619], ["Dy", 0.8408, 0.487, 0.8769], ["O", 0.2236, 0.9679, 0.901], ["O", 0.4443, 0.3559, 0.7071], ["Ga", 0.1746, 0.0017, 0.6738], ["Dy", 0.6676, 0.1819, 0.938], ["O", 0.0151, 0.6935, 0.8507], ["Ga", 0.8728, 0.7141, 0.8284], ["O", 0.6639, 0.308, 0.7113], ["Dy", 0.1069, 0.8851, 0.7365], ["Ga", 0.4189, 0.7332, 0.8697], ["O", 0.1405, 0.7547, 0.7661], ["Ga", 0.486, 0.3444, 0.9442], ["O", 0.9034, 0.3996, 0.8421], ["O", 0.9026, 0.3066, 0.7001], ["O", 0.4875, 0.494, 0.654], ["O", 0.9717, 0.9881, 0.9598], ["Dy", 0.3342, 0.2857, 0.8024], ["Ga", 0.8532, 0.8365, 0.6688], ["O", 0.9728, 0.1437, 0.7438], ["O", 0.8066, 0.5679, 0.7991], ["Ga", 0.3078, 0.3033, 0.6772], ["Dy", 0.1795, 0.5151, 0.679], ["O", 0.1589, 0.1348, 0.699], ["Dy", 0.7512, 0.8349, 0.8725], ["O", 0.1714, 0.3301, 0.653], ["O", 0.8059, 0.0418, 0.7908], ["O", 0.5031, 0.2375, 0.7894], ["O", 0.84, 0.1614, 0.9586], ["O", 0.2576, 0.6763, 0.8495], ["Dy", 0.0386, 0.3501, 0.9241], ["O", 0.6364, 0.1085, 0.8229], ["O", 0.147, 0.8213, 0.9601], ["Ga", 0.7918, 0.6265, 0.7621], ["O", 0.3765, 0.7531, 0.9064], ["Dy", 0.6584, 0.473, 0.6867], ["O", 0.4462, 0.3125, 0.9052], ["O", 0.8428, 0.667, 0.6533], ["O", 0.7497, 0.79, 0.8205], ["O", 0.5049, 0.0066, 0.9615], ["Ga", 0.0273, 0.6933, 0.6715], ["Dy", 0.5147, 0.4573, 0.8649], ["Ga", 0.9865, 0.6556, 0.947], ["O", 0.8439, 0.0511, 0.8488], ["O", 0.4078, 0.6696, 0.6984], ["O", 0.9799, 0.9217, 0.8726], ["O", 0.6778, 0.8055, 0.65], ["Dy", 0.1556, 0.1098, 0.9344], ["O", 0.0381, 0.166, 0.907], ["Dy", 0.0712, 0.1711, 0.8604], ["O", 0.2695, 0.375, 0.7642], ["Ga", 0.6817, 0.9562, 0.8201], ["O", 0.7366, 0.9663, 0.9082], ["O", 0.0077, 0.9917, 0.6505], ["Ga", 0.1622, 0.6295, 0.7447], ["Ga", 0.851, 0.3801, 0.7313], ["O", 0.3425, 0.6963, 0.9606], ["O", 0.509, 0.0029, 0.6501], ["O", 0.6241, 0.3243, 0.8551], ["Dy", 0.9776, 0.1654, 0.6847], ["O", 0.6665, 0.3427, 0.6512], ["O", 0.6113, 0.6122, 0.7639], ["Ga", 0.47, 0.0654, 0.804], ["O", 0.5307, 0.0765, 0.9005], ["O", 0.8405, 0.1536, 0.6498], ["Dy", 0.4952, 0.6833, 0.9346], ["O", 0.3449, 0.1774, 0.9606], ["Ga", 0.0617, 0.8209, 0.8832], ["Dy", 0.3795, 0.8656, 0.6841], ["O", 0.646, 0.6637, 0.7037], ["O", 0.8384, 0.9474, 0.6973], ["O", 0.6677, 0.8369, 0.9615], ["O", 0.1871, 0.0915, 0.7605], ["O", 0.8423, 0.5498, 0.7324], ["O", 0.9952, 0.6633, 0.907], ["O", 0.3332, 0.9826, 0.8311], ["Dy", 0.3999, 0.1256, 0.8725], ["O", 0.0395, 0.443, 0.7512], ["O", 0.6404, 0.3385, 0.9594], ["O", 0.8287, 0.304, 0.9035]]}, "definitions": "The barrier for holes is the channel's valence edge less the insulator's, and that for electrons is the insulator's conduction edge less the channel's. By our own rule, the glass's valence edge passes over one filled level for every 20 anions, which in oxides usually puts it 0.2 to 0.7 eV under the highest, and with nitrogen can put it further. Its conduction edge passes over up to as many empty levels that are spread over fewer than ten atoms.", "run_times": ["r²SCAN and HSE06 on the channel's crystal in our DFT code (4 atoms): 11 s on 16 vCPUs (Intel Xeon).", "melt, quench and vibrations of the glass with PET-MAD, 6 runs (110 atoms): 1,610 to 2,680 s each on 4 vCPUs (AMD EPYC).", "r²SCAN relaxation of the glass in our DFT code, 6 runs (110 atoms): 219 to 532 s each on 16 vCPUs (Intel Xeon).", "levels of the glass in our DFT code, once with HSE06 and twice with dielectric-dependent PBE0, 6 runs (110 atoms): 431 to 652 s each on 16 vCPUs (Intel Xeon).", "melt and quench of the insulator on the channel with PET-MAD, 10 runs (292 atoms): 1,109 to 2,661 s each on 16 vCPUs (AMD EPYC).", "r²SCAN relaxation of the stack in our DFT code, 10 runs (382 atoms): 568 to 972 s each on 16 vCPUs (Intel Xeon)."]}